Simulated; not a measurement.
{"material": "amorphous Mg₀.₈Ba₀.₂O₁ on Ge", "family": "amorphous insulators on silicon, germanium and other cubic channels", "design": {"channel": "Ge", "host": "Mg", "guest": "Ba", "share": 0.2, "nitrogen": 0}, "what": "one cell of amorphous Mg₀.₈Ba₀.₂O₁", "formula": "Ba12Mg48O60", "method": "Quenched from the melt with the learned potential PET-MAD, which also gave the vibrations, and relaxed with its cell in r²SCAN (our DFT code). The gap with vibrations is from one snapshot, so its difference from the gap at rest is noisy. A gap is at Γ. It passes over one filled level for every 20 anions, and up to as many empty ones that are spread over fewer than ten atoms. The optical permittivity is from r²SCAN in VASP.", "check_against_measurements": {"summary": "This method failed its check, against internal photoemission from one group on 12 channels and photoemission from seven groups on silicon. Between channels, a change in the insulator's conduction edge over the channel's valence edge was 0.68 eV off (root mean square), where 0.5 was allowed and predicting no change gives 0.70. A change of insulator was 0.69 eV off for electrons, against 0.64, and 0.87 for holes, against 0.92. Without silica, both were about twice as far off as predicting no change. Against internal photoemission, the conduction edges of insulators other than silica lay 0.5 eV too low on silicon, on average, and 0.5 eV too high on germanium. Barriers for holes were 0.7 eV too high on average, and Al₂O₃'s and HfO₂'s on silicon 0.9 to 2.3 eV too high. Nine of the alloy channels weren't compared, SiGe among them. The channel's gap, which the barrier for electrons subtracts, is unchecked, as are the density, the permittivity and the bonds.", "properties": {}}, "caveats": ["By our own rule, a cell is partly crystallised if its cations' strongest Bragg peak is over half a perfect crystal's. Glassy ones have 0.15 to 0.4 of it, and some lie between.", "The hybrid's gaps of these glasses can miss those of real films by about 2 eV either way. Silica's is 9.9 eV against a measured 8.9 (Afanas'ev and Stesmans, 2000)."], "quench_ps": 13.8, "partly_crystallised": false, "density_g_cm3": 3.608, "optical_permittivity_zz": 3.068, "gap_ev": {"r2scan": 3.193, "hse06": 4.104, "dielectric_dependent_pbe0": 5.505, "dielectric_dependent_pbe0_with_vibrations": 5.095}, "cations": {"Ba": {"anions_around": 5.75, "median_bond_angstrom": 2.753}, "Mg": {"anions_around": 4.146, "median_bond_angstrom": 1.987}}, "largest_force_left_ev_angstrom": 0.047, "structure_from_learned_potential": {"lattice_angstrom": [[12.005, 0.0, 0.0], [0.0, 12.005, 0.0], [0.0, 0.0, 12.005]], "sites_fractional": [["Mg", 0.3307, 0.3222, 0.266], ["Mg", 0.8567, 0.8525, 0.1453], ["Mg", 0.5406, 0.9444, 0.088], ["Ba", 0.973, 0.6357, 0.8208], ["Mg", 0.1442, 0.2, 0.636], ["O", 0.485, 0.0928, 0.4701], ["O", 0.4995, 0.8343, 0.2063], ["O", 0.3035, 0.1431, 0.8936], ["Mg", 0.1143, 0.1598, 0.3595], ["Mg", 0.2933, 0.1746, 0.0662], ["O", 0.316, 0.8757, 0.8761], ["Mg", 0.3779, 0.2113, 0.4692], ["O", 0.9048, 0.3148, 0.6074], ["O", 0.7062, 0.915, 0.1102], ["Mg", 0.3229, 0.0652, 0.7303], ["Mg", 0.7815, 0.8706, 0.4446], ["O", 0.1135, 0.9797, 0.9764], ["Mg", 0.056, 0.0231, 0.1291], ["O", 0.0813, 0.2292, 0.7886], ["Mg", 0.3709, 0.7458, 0.1665], ["O", 0.6469, 0.1302, 0.2573], ["O", 0.0409, 0.1336, 0.515], ["O", 0.3841, 0.4029, 0.7251], ["Mg", 0.1776, 0.859, 0.7942], ["O", 0.7847, 0.5266, 0.9433], ["O", 0.3509, 0.632, 0.0419], ["Mg", 0.8182, 0.665, 0.3143], ["O", 0.6638, 0.6978, 0.3034], ["Mg", 0.5232, 0.3231, 0.0271], ["O", 0.2992, 0.1653, 0.6071], ["O", 0.5472, 0.2202, 0.8996], ["Mg", 0.1452, 0.7635, 0.2498], ["Mg", 0.7479, 0.3252, 0.5659], ["O", 0.128, 0.2017, 0.0816], ["O", 0.2432, 0.8406, 0.132], ["O", 0.8883, 0.9205, 0.565], ["O", 0.8309, 0.1055, 0.732], ["O", 0.6248, 0.9102, 0.4704], ["Ba", 0.2267, 0.3731, 0.8772], ["Mg", 0.5215, 0.3541, 0.8026], ["O", 0.8266, 0.7165, 0.4737], ["Mg", 0.9748, 0.7598, 0.5335], ["Mg", 0.2731, 0.9443, 0.0119], ["Mg", 0.7624, 0.6897, 0.9753], ["Mg", 0.4702, 0.9463, 0.5349], ["Mg", 0.1451, 0.1043, 0.8732], ["Ba", 0.3446, 0.0013, 0.2878], ["Ba", 0.1712, 0.9456, 0.5261], ["Mg", 0.2591, 0.4423, 0.6264], ["O", 0.0968, 0.6451, 0.1346], ["O", 0.0143, 0.8625, 0.1611], ["Mg", 0.551, 0.789, 0.3768], ["O", 0.4567, 0.9686, 0.6956], ["Ba", 0.5005, 0.5716, 0.6547], ["O", 0.742, 0.4474, 0.4608], ["O", 0.0262, 0.296, 0.3277], ["Mg", 0.9958, 0.912, 0.3194], ["Ba", 0.1071, 0.5267, 0.3868], ["O", 0.1401, 0.7368, 0.8969], ["O", 0.8331, 0.6938, 0.1277], ["O", 0.1119, 0.0185, 0.2902], ["O", 0.0926, 0.7879, 0.6636], ["Ba", 0.7067, 0.7904, 0.6818], ["Ba", 0.8196, 0.3464, 0.2817], ["O", 0.2688, 0.1957, 0.3457], ["Mg", 0.4887, 0.6097, 0.9545], ["Mg", 0.1461, 0.6365, 0.6374], ["O", 0.6288, 0.3748, 0.1472], ["O", 0.9117, 0.537, 0.2953], ["O", 0.2839, 0.6662, 0.2852], ["Mg", 0.7687, 0.0373, 0.2111], ["Mg", 0.0058, 0.291, 0.488], ["O", 0.3919, 0.0368, 0.0781], ["Mg", 0.4545, 0.0938, 0.9335], ["O", 0.9906, 0.5857, 0.5842], ["Mg", 0.5462, 0.2557, 0.2388], ["Ba", 0.9482, 0.9448, 0.7784], ["O", 0.5358, 0.4555, 0.9328], ["Mg", 0.8888, 0.4042, 0.9523], ["Mg", 0.3385, 0.6955, 0.4412], ["Mg", 0.6325, 0.081, 0.4131], ["O", 0.4536, 0.7009, 0.8243], ["Mg", 0.7558, 0.4682, 0.7786], ["O", 0.4109, 0.2678, 0.1296], ["Ba", 0.7399, 0.0852, 0.9465], ["Ba", 0.6104, 0.1324, 0.6796], ["O", 0.9191, 0.4283, 0.7954], ["Mg", 0.2411, 0.571, 0.1501], ["O", 0.2218, 0.4255, 0.2093], ["Mg", 0.6446, 0.7596, 0.161], ["O", 0.655, 0.3548, 0.7052], ["O", 0.9698, 0.3966, 0.0921], ["O", 0.4952, 0.6658, 0.4705], ["O", 0.8653, 0.2484, 0.9299], ["Mg", 0.1036, 0.7925, 0.0443], ["Mg", 0.3015, 0.7147, 0.9091], ["O", 0.7384, 0.1655, 0.5063], ["Mg", 0.9643, 0.2191, 0.0491], ["O", 0.8219, 0.7909, 0.8607], ["O", 0.7378, 0.5954, 0.6819], ["O", 0.4614, 0.3232, 0.3636], ["O", 0.6149, 0.6569, 0.0404], ["Mg", 0.8236, 0.567, 0.5413], ["O", 0.1531, 0.5101, 0.7416], ["O", 0.5524, 0.965, 0.9233], ["Ba", 0.5693, 0.5106, 0.3534], ["O", 0.8369, 0.9216, 0.3036], ["O", 0.3621, 0.8594, 0.451], ["Mg", 0.0947, 0.3358, 0.183], ["Mg", 0.8778, 0.0946, 0.5676], ["Mg", 0.6587, 0.4973, 0.0418], ["O", 0.1655, 0.0104, 0.7352], ["Mg", 0.0187, 0.4332, 0.6647], ["Mg", 0.4652, 0.8682, 0.8252], ["Mg", 0.9144, 0.253, 0.7706], ["Mg", 0.9531, 0.5714, 0.1445], ["O", 0.2676, 0.5875, 0.5439], ["O", 0.133, 0.3585, 0.5633], ["O", 0.8969, 0.0893, 0.1197], ["O", 0.0687, 0.7865, 0.3971]]}, "structure_after_r2scan": {"lattice_angstrom": [[12.015, -0.035, -0.026], [-0.035, 12.091, 0.056], [-0.026, 0.056, 11.959]], "sites_fractional": [["Mg", 0.3311, 0.3208, 0.2652], ["Mg", 0.8564, 0.8507, 0.1444], ["Mg", 0.5408, 0.9483, 0.0929], ["Ba", 0.9706, 0.6366, 0.8166], ["Mg", 0.1465, 0.2017, 0.6343], ["O", 0.4865, 0.0914, 0.4699], ["O", 0.5, 0.8348, 0.2081], ["O", 0.3038, 0.1436, 0.893], ["Mg", 0.1125, 0.1597, 0.3574], ["Mg", 0.2922, 0.1745, 0.0674], ["O", 0.3154, 0.876, 0.8768], ["Mg", 0.3784, 0.2083, 0.4681], ["O", 0.9041, 0.3187, 0.6058], ["O", 0.7064, 0.9137, 0.11], ["Mg", 0.3232, 0.0637, 0.73], ["Mg", 0.7847, 0.8719, 0.4453], ["O", 0.1127, 0.9835, 0.9759], ["Mg", 0.0546, 0.0214, 0.1281], ["O", 0.083, 0.2308, 0.786], ["Mg", 0.3709, 0.7473, 0.1675], ["O", 0.6431, 0.1242, 0.2527], ["O", 0.0398, 0.1353, 0.5155], ["O", 0.3838, 0.4028, 0.726], ["Mg", 0.1772, 0.8582, 0.7939], ["O", 0.7847, 0.5254, 0.9427], ["O", 0.3522, 0.6333, 0.0444], ["Mg", 0.8182, 0.6644, 0.3132], ["O", 0.6634, 0.693, 0.3001], ["Mg", 0.5235, 0.3239, 0.0275], ["O", 0.2998, 0.1635, 0.6061], ["O", 0.5483, 0.2209, 0.9017], ["Mg", 0.1472, 0.7618, 0.2514], ["Mg", 0.7476, 0.3253, 0.5638], ["O", 0.129, 0.2052, 0.0837], ["O", 0.2431, 0.8397, 0.1312], ["O", 0.8884, 0.9206, 0.5666], ["O", 0.831, 0.106, 0.7318], ["O", 0.6266, 0.9092, 0.4692], ["Ba", 0.2269, 0.3726, 0.8788], ["Mg", 0.5224, 0.3537, 0.8023], ["O", 0.8262, 0.7172, 0.4725], ["Mg", 0.9757, 0.7564, 0.5323], ["Mg", 0.2715, 0.9456, 0.0116], ["Mg", 0.7632, 0.6881, 0.9739], ["Mg", 0.4695, 0.9448, 0.5345], ["Mg", 0.1457, 0.1056, 0.8703], ["Ba", 0.3404, 0.9993, 0.2892], ["Ba", 0.1669, 0.9467, 0.5263], ["Mg", 0.2587, 0.4438, 0.6277], ["O", 0.0979, 0.6433, 0.1385], ["O", 0.014, 0.8612, 0.1598], ["Mg", 0.5575, 0.7879, 0.3751], ["O", 0.4585, 0.9691, 0.696], ["Ba", 0.4974, 0.5742, 0.6586], ["O", 0.7391, 0.4482, 0.4588], ["O", 0.0256, 0.296, 0.3268], ["Mg", 0.9967, 0.9094, 0.3174], ["Ba", 0.1094, 0.5249, 0.3874], ["O", 0.139, 0.7368, 0.8983], ["O", 0.8349, 0.693, 0.1265], ["O", 0.1108, 0.0182, 0.29], ["O", 0.0926, 0.7863, 0.6639], ["Ba", 0.7036, 0.7887, 0.6775], ["Ba", 0.8189, 0.349, 0.2813], ["O", 0.2681, 0.1942, 0.3442], ["Mg", 0.488, 0.6092, 0.9555], ["Mg", 0.1475, 0.6366, 0.6375], ["O", 0.6297, 0.3745, 0.1481], ["O", 0.9129, 0.5378, 0.2975], ["O", 0.2861, 0.6668, 0.2872], ["Mg", 0.7692, 0.0354, 0.2101], ["Mg", 0.0057, 0.2912, 0.4882], ["O", 0.3899, 0.0379, 0.0806], ["Mg", 0.454, 0.0959, 0.936], ["O", 0.9916, 0.5857, 0.5825], ["Mg", 0.5459, 0.2534, 0.2394], ["Ba", 0.9478, 0.9442, 0.7791], ["O", 0.5347, 0.4561, 0.9322], ["Mg", 0.8887, 0.4037, 0.9519], ["Mg", 0.3395, 0.6995, 0.4437], ["Mg", 0.6328, 0.079, 0.4113], ["O", 0.4529, 0.7028, 0.8259], ["Mg", 0.7564, 0.4675, 0.7765], ["O", 0.4104, 0.2683, 0.1287], ["Ba", 0.7394, 0.0865, 0.9455], ["Ba", 0.6095, 0.1326, 0.677], ["O", 0.9193, 0.4287, 0.7949], ["Mg", 0.2425, 0.5714, 0.1524], ["O", 0.2237, 0.4262, 0.2111], ["Mg", 0.643, 0.759, 0.1581], ["O", 0.6556, 0.3536, 0.7047], ["O", 0.9691, 0.3974, 0.0933], ["O", 0.4966, 0.6718, 0.4737], ["O", 0.8674, 0.2482, 0.93], ["Mg", 0.103, 0.7888, 0.0462], ["Mg", 0.3011, 0.7162, 0.9115], ["O", 0.7399, 0.1659, 0.5026], ["Mg", 0.9653, 0.2193, 0.0512], ["O", 0.8206, 0.7894, 0.8577], ["O", 0.74, 0.5951, 0.6805], ["O", 0.4621, 0.3211, 0.3641], ["O", 0.6157, 0.6561, 0.0387], ["Mg", 0.823, 0.5665, 0.5392], ["O", 0.1534, 0.5105, 0.7426], ["O", 0.5506, 0.9678, 0.9273], ["Ba", 0.5641, 0.5108, 0.3559], ["O", 0.8381, 0.9202, 0.3028], ["O", 0.3542, 0.8627, 0.4558], ["Mg", 0.0956, 0.3378, 0.1829], ["Mg", 0.8774, 0.0939, 0.5674], ["Mg", 0.6588, 0.4976, 0.0412], ["O", 0.1654, 0.0095, 0.7356], ["Mg", 0.0195, 0.4337, 0.6646], ["Mg", 0.4652, 0.87, 0.8278], ["Mg", 0.9153, 0.2535, 0.7696], ["Mg", 0.9533, 0.5712, 0.1451], ["O", 0.2694, 0.5885, 0.5452], ["O", 0.1338, 0.3597, 0.5627], ["O", 0.8976, 0.0891, 0.1201], ["O", 0.0697, 0.7861, 0.3972]]}, "run_times": ["r²SCAN and HSE06 on the channel's crystal in our DFT code (8 atoms): 44 s on 16 vCPUs (Intel Xeon).", "melt, quench and vibrations of the glass with PET-MAD, 6 runs (120 atoms): 1,067 to 2,972 s each on 4 vCPUs (AMD EPYC, Intel Xeon).", "r²SCAN relaxation of the glass in our DFT code, 6 runs (120 atoms): 136 to 436 s each on 16 vCPUs (AMD EPYC, Intel Xeon).", "levels of the glass in our DFT code, once with HSE06 and twice with dielectric-dependent PBE0, 6 runs (120 atoms): 425 to 1,077 s each on 16 vCPUs (AMD EPYC, Intel Xeon).", "melt and quench of the insulator on the channel with PET-MAD, 10 runs (254 atoms): 1,263 to 3,020 s each on 16 vCPUs (AMD EPYC).", "r²SCAN relaxation of the stack in our DFT code, 10 runs (254 atoms): 284 to 1,009 s each on 16 vCPUs (AMD EPYC, Intel Xeon)."]}